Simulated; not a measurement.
{"formula": "Y2B5", "space_group": "P2_1/c", "property": "surface energy and work function", "of": {"face": "(0 0 1)", "terminations": ["2 Y, with B at 0.53 Å beneath it as cut", "B, with Y at 0.34 Å beneath it as cut"]}, "method": {"name": "r²SCAN on a slab", "program": "dft", "known_error": "In our r²SCAN tests, work functions were 0.2 eV too low on average and up to 0.7 (37 faces of 16 crystals), and five elements' mean surface energies within 21% of measurement; compounds' are untested."}, "notes": ["The surface stress is rough: in our test on one face of a metal, it went from 0.8 to 1.9 N/m with the mesh and the thickness.", "The cut breaks 43.7 Y–B (2.60 to 2.99 Å), 13.9 Y–Y (3.62 to 3.68 Å) and 4.0 B–B (1.73 Å) bonds per nm², for the two new faces together.", "The slab's two sides differ, so its energy and stress are their means, and any pair of numbers is in the order of the terminations.", "The slab is bare and stoichiometric. A learned potential (PET-OMat) chose its cut and starting positions, from which r²SCAN relaxed it, with its middle held. A reconstruction may have been missed, and no other thickness was tried."], "structure": {"cell": {"a": 7.09, "b": 7.105, "c": 7.13, "beta": 103.27}, "sites": [["Y", "4e", 0.2312, 0.1922, 0.1255], ["Y", "4e", 0.2415, 0.6853, 0.2532], ["B", "4e", 0.0742, 0.5103, 0.9248], ["B", "4e", 0.3141, 0.5018, 0.9592], ["B", "4e", 0.4964, 0.1733, 0.4605], ["B", "4e", 0.4965, 0.5383, 0.8262], ["B", "4e", 0.5015, 0.0898, 0.9105]], "relaxed_in": "r²SCAN", "starting_structure": "a guess, made by putting other elements into another crystal's structure, and relaxing or resizing it with learned potentials", "slab": {"atoms": 56, "thickness_A": 13.9, "surface_cell": {"a": 7.09, "b": 7.11, "gamma": 90.0}}}, "values": {"mean_surface_energy_J_per_m2": 2.24, "work_function_eV": [2.6, 3.57], "mean_tensile_surface_stress_averaged_over_directions_N_per_m": 1.3, "outer_atoms_move_out_from_slab_middle_A": [{"Y": -0.08}, {"B": 0.0}]}, "ground_state": {"method": "r²SCAN", "program": "dft", "energy_above_hull_meV_per_atom": 0, "magnetic_order": "none"}, "notes_on_the_results": {"notes": ["Another cut of this face gives 2.2 J/m².", "Another cut of this face gives 2.22 J/m²."]}, "run_times": {"this_property": ["The learned potential PET-OMat, first guess at the structure, which DFT may not use (28 atoms): 13 s on 4 vCPUs (AMD EPYC).", "The learned potential PET-OMat, screening and relaxations of candidate slabs, 3 runs (at most 112 atoms): from 2.2 min (1 face) to 5.9 min (12 faces) on 16 vCPUs (AMD EPYC), summing to 10 min.", "r²SCAN relaxation in a fixed cell, 5 runs (cell with vacuum): from 78 s (56 atoms, 36 k-points, 6 steps) to 2.4 min (112 atoms, 18 k-points, 7 steps) on 16 vCPUs (AMD EPYC), summing to 8.3 min.", "r²SCAN single point, 9 runs: from 33 s (28 atoms, 640 k-points) to 2.1 min (112 atoms, 32 k-points, cell with vacuum) on 16 vCPUs (AMD EPYC), summing to 11 min.", "Together these used 7.9 vCPU-hours.", "These runs were for 5 cuts of its faces together."]}}